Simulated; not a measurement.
{"material": "amorphous SiO₂/largely crystalline HfO₂ with an oxide layer of Ce, at 10.9×10¹⁴ cations/cm²", "family": "thinner and thicker dipole layers between amorphous silica and largely crystalline hafnia", "design": {"dopant": "Ce", "codopant": null, "share": 50, "cations": 12}, "added_cations_1e14_per_cm2": {"Ce": 10.88}, "method": "Learned potentials made this structure. NEP89 quenched the two films, and PET-MAD relaxed them, and then, with every mass set to 25 u, melted the middle of the stack at 5000 K, held it at 3200 K for 4.5 ps, cooled it to 1400 K in 9 ps and then to 100 K, and relaxed it. r²SCAN at 500 eV (PAW, Γ point, dipole correction) then relaxed it for up to 12 steps, towards 0.12 eV/Å. Atoms tagged 0 stayed where the potentials put them, and those tagged 2 moved as one body. The undoped stacks' and crystalline oxides' values were calculated beforehand in the DFT code, with the same PAW files. A threshold shift is the vacuum step of a blank, which is the same stack with a layer of HfO₂, less this stack's. The blank's layer has as many cations as this one. What HSE06 adds to the blank is taken from a blank with eight. No cell was tested for whether bonds still join the silica to the hafnia.", "check_against_measurements": "At this dose the method failed its check. With La, Al and Y, mean shifts from the blank were 0.37 V off, where predicting no shift gives 0.29, though the three came out in the measured order. From the stack with no layer, which wasn't the check's zero, they were 0.20 V off. The measured values were interpolated or scaled from other doses, and the other elements and quantities are unchecked at this one. No measured shift was compared for Ce.", "limits": "There is no silicon channel, gate metal or fixed charge, and the layer was put at the interface by hand. The potentials have no explicit long-range electrostatics. PET-MAD's energies favour large dipoles more than r²SCAN's do, so it probably exaggerates differences between layers. The slab's free faces can set its gap. The melt's height is fixed by an assumed volume for each oxide, which the added thickness mostly repeats.", "note": "This is one small glass. Its step scatters from glass to glass by 0.6 to 1.2 V, depending on the layer, so only the mean of many is a prediction. A state's shares are as the DFT code divides it among the atoms, and another division would give other shares.", "zero_of_the_shifts": "The blank only adds HfO₂ to HfO₂, which should shift nothing, yet its vacuum step lies 0.41 ± 0.05 V from that of the stack with no layer, for an unknown cause. So the zero of these shifts is unsure by about that much, and those from the blank were mostly more negative than the measured ones.", "threshold_shift_of_all_cells_V": {"mean": -0.742, "standard_error": 0.063, "cells": 125, "mean_from_the_stack_with_no_layer": -0.341}, "r2SCAN": {"vacuum_step_hafnia_less_silica_eV": -0.303, "slab_gap_eV": 0.895, "highest_filled_state_shares": {"O": 0.95, "Si": 0.0, "Hf": 0.05, "Ce": 0.0}, "lowest_empty_state_shares": {"O": 0.03, "Si": 0.0, "Hf": 0.0, "Ce": 0.97}, "threshold_shift_V": -0.781, "largest_force_left_eV_per_angstrom": 0.113, "dopants": {"Ce": {"effective_coordination_number": 4.87, "oxygen_bond_angstrom": 2.237, "share_of_its_oxygens_on_Si": 0.41, "share_of_its_oxygens_on_Hf": 0.55}}, "Si_O_Si_bridges": 39, "oxygens_on_one_Si": 19, "O_O_bonds": 0}, "structure_from_the_learned_potentials": {"cell_angstrom": [10.5, 10.5, 31.0], "elements": "O O O Si O O Si O O Si Si Si O O Si Si O Si O Si O Si Si Si O O Si O Si O O O Si Si O O Si O O Si O O Si O O O O O O O O O O Si O Si Si O O Si O O O O O O O O Si O O O O O O O Hf Hf Hf Hf Hf Hf O Hf O Hf O O O O Hf O Hf O O O Hf O O Hf O O O O O O Hf Hf O O O O Hf Hf O O O O O O O O O O Hf O O O O O Hf Hf Hf Hf O Hf O Hf O O O O O Hf O Ce Ce Ce O O Ce O O Ce O O O O O O Ce Ce Ce O Ce O O O O O O O O O Ce O Ce O O Ce", "tags": "100100001000001110111101111100100010100001000010111100110001100001110101211222212111111212221122221122111111212121212111212221212211222212121221111111111111111111111111111111111111", "positions_angstrom": [[1.938, 7.474, 14.231], [1.394, 6.51, 7.524], [8.62, 4.161, 5.266], [0.579, 6.169, 10.91], [8.257, 10.079, 8.806], [5.277, 7.773, 5.738], [3.845, 8.242, 6.306], [9.301, 0.424, 6.705], [4.218, 6.235, 12.598], [4.896, 7.31, 9.017], [1.675, 0.043, 8.892], [8.517, 4.153, 8.394], [9.757, 8.275, 7.438], [2.667, 0.768, 7.855], [8.186, 9.969, 10.474], [10.124, 2.167, 14.619], [7.518, 9.022, 14.975], [6.628, 7.547, 6.592], [4.396, 5.985, 9.782], [2.623, 10.458, 12.006], [4.021, 2.108, 9.97], [2.286, 2.041, 18.159], [4.367, 3.67, 6.309], [5.478, 9.403, 11.343], [8.325, 8.586, 11.285], [3.351, 4.132, 11.467], [7.154, 3.828, 10.702], [0.273, 4.579, 10.86], [2.022, 5.938, 6.141], [6.277, 7.185, 8.159], [6.656, 0.006, 10.954], [3.202, 4.806, 6.175], [3.911, 0.792, 6.844], [8.727, 9.536, 7.356], [3.162, 10.263, 13.697], [3.847, 7.892, 7.91], [0.896, 8.142, 13.169], [3.892, 2.138, 5.886], [4.679, 3.568, 7.898], [0.535, 7.675, 8.244], [0.061, 2.708, 6.435], [8.127, 2.918, 11.614], [7.195, 4.681, 5.937], [7.486, 8.92, 6.524], [1.434, 8.998, 8.488], [0.747, 5.16, 5.424], [10.481, 2.408, 13.024], [3.81, 9.864, 6.064], [0.018, 7.023, 9.638], [5.292, 8.356, 10.152], [9.01, 6.219, 14.624], [0.118, 6.928, 12.314], [7.202, 4.192, 7.475], [10.064, 4.243, 6.086], [6.459, 2.775, 9.65], [3.589, 5.727, 11.188], [5.148, 2.332, 8.827], [7.341, 6.294, 5.876], [0.371, 0.977, 8.691], [3.794, 2.571, 11.491], [1.88, 0.326, 10.452], [2.702, 7.331, 5.552], [9.688, 4.899, 7.537], [8.979, 2.593, 8.511], [5.714, 4.137, 5.459], [2.18, 6.429, 10.91], [0.907, 1.303, 15.141], [8.176, 4.757, 9.817], [9.943, 1.676, 7.559], [2.613, 1.707, 12.253], [5.21, 1.019, 7.84], [10.216, 8.813, 14.073], [9.978, 0.811, 25.734], [9.278, 10.154, 17.386], [9.74, 4.49, 22.122], [1.229, 3.204, 23.718], [2.982, 4.621, 24.199], [1.229, 1.959, 25.305], [8.235, 7.203, 25.309], [8.221, 5.849, 21.548], [6.481, 4.622, 24.198], [7.507, 3.687, 18.351], [2.473, 3.605, 18.691], [8.297, 8.803, 21.508], [6.737, 7.169, 21.972], [1.032, 8.443, 21.532], [4.584, 5.527, 21.06], [8.24, 8.453, 23.726], [4.849, 8.754, 20.204], [1.231, 5.732, 23.918], [9.982, 9.868, 24.212], [1.233, 8.453, 23.725], [2.456, 1.395, 21.187], [0.839, 5.871, 19.644], [9.985, 8.5, 25.688], [2.98, 8.502, 25.682], [8.23, 1.956, 25.304], [2.979, 3.254, 25.674], [3.628, 6.111, 18.601], [6.007, 0.209, 20.392], [9.98, 3.252, 25.679], [4.73, 0.483, 23.915], [5.835, 10.334, 18.365], [8.776, 1.204, 14.653], [6.537, 9.763, 22.096], [5.654, 3.621, 19.237], [4.756, 7.439, 21.679], [5.39, 4.623, 13.38], [4.732, 5.736, 23.91], [7.354, 2.162, 16.989], [6.478, 3.253, 25.669], [3.024, 3.502, 21.363], [2.979, 9.87, 24.208], [9.97, 0.476, 19.213], [2.985, 6.059, 25.727], [6.747, 4.447, 22.122], [8.233, 0.48, 23.919], [0.338, 9.092, 19.73], [8.148, 10.312, 20.133], [9.746, 3.648, 15.191], [2.98, 0.813, 25.73], [0.428, 1.518, 20.779], [1.228, 0.481, 23.92], [4.728, 3.209, 23.715], [6.48, 9.87, 24.207], [0.816, 1.375, 17.888], [6.482, 6.059, 25.726], [2.317, 9.334, 17.098], [8.236, 3.204, 23.717], [8.233, 5.732, 23.915], [7.824, 4.801, 15.427], [5.221, 3.412, 21.184], [4.729, 1.959, 25.299], [4.734, 7.206, 25.305], [9.981, 6.058, 25.731], [9.982, 4.619, 24.203], [7.034, 3.545, 14.058], [1.232, 7.204, 25.31], [1.556, 9.202, 12.159], [6.483, 8.501, 25.679], [5.842, 1.057, 14.7], [4.732, 8.458, 23.723], [6.478, 0.813, 25.728], [2.682, 5.247, 20.151], [8.828, 2.255, 19.213], [10.347, 2.4, 11.035], [7.077, 0.227, 16.535], [3.595, 1.605, 14.739], [2.047, 4.884, 16.194], [6.398, 6.09, 14.325], [9.755, 6.732, 18.748], [8.142, 7.45, 19.9], [6.192, 4.762, 11.524], [4.093, 4.635, 17.098], [4.222, 6.91, 16.166], [2.842, 1.022, 19.309], [2.616, 7.106, 21.387], [4.547, 1.4, 21.176], [9.974, 9.76, 22.17], [5.066, 2.476, 12.494], [0.484, 9.746, 16.169], [4.34, 7.976, 14.454], [8.057, 7.898, 13.457], [6.885, 2.022, 21.103], [0.511, 5.797, 15.464], [4.863, 9.418, 16.018], [8.338, 4.732, 19.924], [5.828, 8.748, 12.778], [9.208, 0.567, 11.096], [6.293, 4.644, 16.805], [4.101, 10.2, 11.371], [8.795, 5.07, 17.277], [3.299, 2.068, 16.855], [9.81, 7.224, 21.737], [4.132, 8.68, 17.894], [2.517, 9.993, 21.968], [7.168, 1.52, 13.174], [0.118, 7.458, 16.835], [4.154, 3.746, 14.756], [8.874, 2.673, 21.395]]}, "structure_after_r2SCAN": {"cell_angstrom": [10.5, 10.5, 31.0], "elements": "O O O Si O O Si O O Si Si Si O O Si Si O Si O Si O Si Si Si O O Si O Si O O O Si Si O O Si O O Si O O Si O O O O O O O O O O Si O Si Si O O Si O O O O O O O O Si O O O O O O O Hf Hf Hf Hf Hf Hf O Hf O Hf O O O O Hf O Hf O O O Hf O O Hf O O O O O O Hf Hf O O O O Hf Hf O O O O O O O O O O Hf O O O O O Hf Hf Hf Hf O Hf O Hf O O O O O Hf O Ce Ce Ce O O Ce O O Ce O O O O O O Ce Ce Ce O Ce O O O O O O O O O Ce O Ce O O Ce", "tags": "100100001000001110111101111100100010100001000010111100110001100001110101211222212111111212221122221122111111212121212111212221212211222212121221111111111111111111111111111111111111", "positions_angstrom": [[1.921, 7.369, 14.045], [1.394, 6.51, 7.524], [8.62, 4.161, 5.266], [0.552, 6.128, 10.835], [8.257, 10.079, 8.806], [5.277, 7.773, 5.738], [3.845, 8.242, 6.306], [9.301, 0.424, 6.705], [4.183, 6.207, 12.56], [4.896, 7.31, 9.017], [1.675, 0.043, 8.892], [8.517, 4.153, 8.394], [9.757, 8.275, 7.438], [2.667, 0.768, 7.855], [8.208, 9.969, 10.461], [10.192, 2.436, 14.52], [7.604, 9.644, 14.427], [6.628, 7.547, 6.592], [4.408, 5.983, 9.783], [2.621, 10.415, 11.98], [4.017, 2.093, 9.96], [2.061, 2.083, 18.055], [4.367, 3.67, 6.309], [5.482, 9.399, 11.33], [8.346, 8.547, 11.202], [3.343, 4.097, 11.443], [7.167, 3.737, 10.731], [0.239, 4.554, 10.701], [2.022, 5.938, 6.141], [6.277, 7.185, 8.159], [6.696, -0.022, 11.002], [3.202, 4.806, 6.175], [3.911, 0.792, 6.844], [8.727, 9.536, 7.356], [3.002, 10.203, 13.672], [3.847, 7.892, 7.91], [0.9, 8.098, 13.009], [3.892, 2.138, 5.886], [4.679, 3.568, 7.898], [0.535, 7.675, 8.244], [0.061, 2.708, 6.435], [8.119, 2.809, 11.649], [7.195, 4.681, 5.937], [7.486, 8.92, 6.524], [1.434, 8.998, 8.488], [0.747, 5.16, 5.424], [10.626, 2.78, 12.971], [3.81, 9.864, 6.064], [-0.017, 7.028, 9.612], [5.256, 8.41, 10.106], [8.89, 6.432, 14.677], [0.063, 6.861, 12.245], [7.202, 4.192, 7.475], [10.064, 4.243, 6.086], [6.472, 2.72, 9.646], [3.565, 5.689, 11.154], [5.148, 2.332, 8.827], [7.341, 6.294, 5.876], [0.371, 0.977, 8.691], [3.79, 2.534, 11.484], [1.903, 0.329, 10.44], [2.702, 7.331, 5.552], [9.688, 4.899, 7.537], [8.979, 2.593, 8.511], [5.714, 4.137, 5.459], [2.152, 6.373, 10.854], [0.966, 1.548, 15.034], [8.167, 4.695, 9.843], [9.943, 1.676, 7.559], [2.597, 1.677, 12.234], [5.21, 1.019, 7.84], [10.281, 8.855, 13.906], [9.643, 0.795, 25.521], [9.097, 10.136, 17.22], [9.419, 4.515, 21.904], [0.894, 3.188, 23.505], [2.646, 4.605, 23.986], [0.894, 1.942, 25.092], [7.899, 7.187, 25.096], [7.875, 5.871, 21.398], [6.146, 4.606, 23.985], [7.112, 3.646, 18.281], [2.116, 3.648, 18.563], [7.943, 8.863, 21.258], [6.406, 7.227, 21.722], [0.736, 8.484, 21.332], [4.239, 5.55, 20.87], [7.905, 8.436, 23.513], [4.451, 8.661, 19.995], [0.895, 5.716, 23.705], [9.646, 9.851, 23.999], [0.897, 8.437, 23.512], [2.162, 1.455, 21.124], [0.504, 5.936, 19.455], [9.65, 8.483, 25.475], [2.645, 8.485, 25.469], [7.895, 1.94, 25.091], [2.643, 3.238, 25.461], [3.288, 6.231, 18.449], [5.713, 0.394, 20.188], [9.644, 3.236, 25.466], [4.394, 0.467, 23.702], [5.392, 10.316, 18.264], [8.888, 1.458, 14.514], [6.211, 9.868, 21.842], [5.117, 3.83, 18.939], [4.403, 7.426, 21.528], [5.357, 4.585, 13.37], [4.397, 5.72, 23.698], [7.045, 1.975, 17.132], [6.143, 3.236, 25.456], [2.665, 3.573, 21.224], [2.643, 9.853, 23.995], [9.738, 0.517, 19.036], [2.65, 6.042, 25.514], [6.39, 4.442, 21.926], [7.897, 0.463, 23.706], [0.12, 9.141, 19.495], [7.88, 10.459, 19.912], [9.714, 3.876, 15.132], [2.645, 0.797, 25.517], [0.16, 1.517, 20.654], [0.893, 0.465, 23.708], [4.392, 3.193, 23.502], [6.144, 9.854, 23.994], [0.655, 1.302, 17.69], [6.147, 6.043, 25.513], [2.392, 9.419, 16.655], [7.901, 3.188, 23.504], [7.898, 5.716, 23.702], [7.744, 4.91, 15.387], [4.863, 3.518, 20.951], [4.393, 1.943, 25.086], [4.398, 7.189, 25.092], [9.646, 6.041, 25.518], [9.646, 4.603, 23.99], [6.97, 3.528, 14.1], [0.897, 7.188, 25.097], [1.664, 9.043, 11.966], [6.148, 8.485, 25.466], [5.586, 1.018, 14.812], [4.396, 8.442, 23.51], [6.142, 0.796, 25.515], [2.315, 5.294, 19.968], [8.808, 2.407, 19.044], [10.323, 2.401, 11.02], [6.8, 0.042, 16.566], [3.389, 1.647, 14.691], [1.835, 4.735, 16.051], [6.322, 6.116, 14.284], [9.423, 6.859, 18.576], [7.759, 7.66, 19.558], [6.194, 4.686, 11.534], [3.891, 4.593, 16.979], [3.912, 6.717, 15.963], [2.578, 1.116, 19.259], [2.266, 7.101, 21.229], [4.282, 1.497, 21.1], [9.641, 9.756, 21.939], [5.046, 2.439, 12.502], [0.394, 9.824, 16.058], [4.228, 7.9, 14.356], [8.048, 7.992, 13.342], [6.542, 2.266, 20.344], [0.511, 5.937, 15.324], [5.231, 8.899, 16.058], [7.921, 4.779, 19.788], [5.78, 8.636, 12.716], [9.28, 0.51, 11.085], [6.112, 4.562, 16.648], [4.145, 10.254, 11.424], [8.5, 5.107, 17.264], [3.155, 2.126, 16.824], [9.436, 7.258, 21.384], [3.94, 8.455, 17.841], [2.216, 9.985, 21.776], [7.091, 1.42, 13.346], [0.062, 7.612, 16.699], [4.018, 3.751, 14.662], [8.65, 2.696, 21.153]]}, "run_times": ["melt and quench of 2 cells with the learned potential PET-MAD, 64 runs (180 atoms): 2,544 to 5,465 s each on 4 vCPUs (AMD EPYC, Intel Xeon).", "r²SCAN relaxation, 127 runs (180 atoms): 558 to 12,392 s each on 16 vCPUs (AMD EPYC, Intel Xeon).", "HSE06 single point, 4 runs (180 atoms): 775 to 987 s each on 16 vCPUs (AMD EPYC, Intel Xeon)."]}